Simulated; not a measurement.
{"formula": "Li4CdO3", "space_group": "R-3m", "property": "electric field gradients and quadrupole couplings", "method": {"name": "r²SCAN", "program": "dft", "known_error": "In our tests on 74 crystals, 83 quadrupole couplings of various elements lay typically 10% from the measured ones, and within 25% four times in five, though small ones can be far off."}, "notes": ["The gradients are for atoms at rest. Vzz is the tensor's principal value of largest size. A coupling is the size of eQVzz/h, for the isotope's tabulated quadrupole moment Q (Stone, IAEA, INDC(NDS)-0833, 2021). A site's number counts its element's sites in the structure's order.", "The remaining notes are on the crystal's structure and ground state.", "The gap in r²SCAN is typically 20 to 30% too narrow, by our tests."], "structure": {"cell": {"a": 3.265, "c": 24.193}, "sites": [["Li", "6c", 0, 0, 0.1933], ["Li", "6c", 0, 0, 0.4177], ["Cd", "3a", 0, 0, 0], ["O", "3b", 0, 0, 0.5], ["O", "6c", 0, 0, 0.2744]], "relaxed_in": "r²SCAN", "starting_structure": "a calculated one from the Open Quantum Materials Database"}, "values": {"sites": {"Li1": {"Vzz_1e21_V_per_m2": 0.021, "asymmetry": 0.0, "Vzz_axis": "along c (towards a neighbouring O)", "isotope": "7Li", "quadrupole_coupling_size_MHz": 0.02, "highest_NQR_line_MHz": 0.01}, "Li2": {"Vzz_1e21_V_per_m2": 0.024, "asymmetry": 0.0, "Vzz_axis": "along c (towards a neighbouring O)", "isotope": "7Li", "quadrupole_coupling_size_MHz": 0.023, "highest_NQR_line_MHz": 0.012}, "Cd": {"Vzz_1e21_V_per_m2": -2.4, "asymmetry": 0.0}, "O1": {"Vzz_1e21_V_per_m2": -0.147, "asymmetry": 0.0, "isotope": "17O", "quadrupole_coupling_size_MHz": 0.091, "highest_NQR_line_MHz": 0.027}, "O2": {"Vzz_1e21_V_per_m2": 0.76, "asymmetry": 0.0, "isotope": "17O", "quadrupole_coupling_size_MHz": 0.472, "highest_NQR_line_MHz": 0.142}}}, "ground_state": {"method": "r²SCAN", "program": "dft", "energy_above_hull_meV_per_atom": 1, "magnetic_order": "none"}, "run_times": {"this_property": ["r²SCAN single point with electric field gradients (8 atoms, 675 k-points): 10 s on 4 vCPUs (Intel Xeon)."]}}